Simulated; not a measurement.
{"formula": "CsKAgP", "space_group": "P2_1/m", "property": "electric field gradients and quadrupole couplings", "method": {"name": "r²SCAN+rVV10", "program": "dft", "known_error": "In our tests on 74 crystals, 83 quadrupole couplings of various elements lay typically 10% from the measured ones, and within 25% four times in five, though small ones can be far off."}, "notes": ["The gradients are for atoms at rest. Vzz is the tensor's principal value of largest size. A coupling is the size of eQVzz/h, for the isotope's tabulated quadrupole moment Q (Stone, IAEA, INDC(NDS)-0833, 2021).", "The remaining notes are on the crystal's structure and ground state.", "The gap in r²SCAN+rVV10 is typically 20 to 30% too narrow, by our tests."], "structure": {"cell": {"a": 6.231, "b": 5.99, "c": 6.854, "beta": 106.67}, "sites": [["Cs", "2e", 0.4443, 0.25, 0.8154], ["K", "2e", 0.7995, 0.25, 0.4966], ["Ag", "2a", 0, 0, 0], ["P", "2e", 0.2126, 0.25, 0.2679]], "relaxed_in": "r²SCAN+rVV10", "starting_structure": "a calculated one from the Open Quantum Materials Database"}, "values": {"sites": {"Cs": {"Vzz_1e21_V_per_m2": -7.33, "asymmetry": 0.59, "isotope": "133Cs", "quadrupole_coupling_size_MHz": 0.608, "highest_NQR_line_MHz": 0.125}, "K": {"Vzz_1e21_V_per_m2": 0.97, "asymmetry": 0.79, "Vzz_axis": "at 87° to its shortest bond (to P)", "isotope": "39K", "quadrupole_coupling_size_MHz": 1.41, "highest_NQR_line_MHz": 0.775}, "Ag": {"Vzz_1e21_V_per_m2": -23.4, "asymmetry": 0.15}, "P": {"Vzz_1e21_V_per_m2": -2.63, "asymmetry": 0.55}}}, "ground_state": {"method": "r²SCAN+rVV10", "program": "dft", "energy_above_hull_meV_per_atom": 9, "magnetic_order": "none"}, "run_times": {"this_property": ["r²SCAN+rVV10 single point with electric field gradients (8 atoms, 160 k-points): 43 s on 4 vCPUs (Intel Xeon)."]}}